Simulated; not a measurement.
{"formula": "Sr2V2O7", "space_group": "C2/m", "property": "point defect", "of": {"defect": "La on Sr's site"}, "method": {"name": "r²SCAN supercell at one k-point, searched from several starting structures in PBEsol, corrected for its size, and set against HSE06's band edges", "program": "VASP 6.6.1, with our DFT code for the band edges and the permittivity, and pydefect 0.10.1 for the correction"}, "notes": ["Charges from +1 to −1 were calculated, in a supercell of 55 atoms whose images lie 9.7 Å apart. There, at one mean-value k-point, away from Γ, VASP relaxed ten defect structures with PBEsol, and then, with r²SCAN, the best at each charge that the defect held. A relaxation stops, often at its first step in the second functional, once it is predicted to gain under 4 meV more in the first or 8 meV in the second, and that gain is counted. One that runs out of steps may have up to 50 meV left. The size correction (after Kumagai and Oba) uses a static permittivity of 7.9 to 9.2 by axis.", "The remaining notes are on the crystal's structure and ground state.", "In our tests on thirteen oxides of pentavalent V, the gap in r²SCAN was from 13% narrower than the measured one to 30% wider, and more often wider."], "caution": "Some of these results are doubtful; see the notes after them.", "values": {"host_band_gap_eV": 4.89, "stable_charges": [1, 0], "transition_levels": [{"charges": "+1/0", "above_valence_band_eV": 4.03, "below_conduction_band_eV": 0.86}], "formation_energy_with_fermi_level_at_valence_band_top_eV": {"+1": -2.3, "0": 1.73, "-1": 7.32}, "formation_energy_with_fermi_level_in_mid_gap_eV": 0.14, "growth_for_these_energies": {"favours_the_defect": "most", "chemical_potentials_from_elements_at_0_K_eV": {"La": -8.51, "Sr": -6.07}, "in_equilibrium_with": ["solid Sr₃V₂O₈ from the Materials Project", "solid LaVO₄ from the Materials Project", "solid Sr₂V₃O₉ from the Materials Project"]}, "unpaired_electrons": {"+1": 0, "0": 1}, "capture_of_a_carrier": {"charge_before": 0, "captures": "hole", "zero_phonon_line_eV": 4.03, "relaxation_energy_eV": 0.37, "mean_phonon_energy_meV": null, "huang_rhys_factor": null, "classical_barrier_to_nonradiative_capture_eV": null, "emission_peak_if_radiative_eV": 3.66, "emission_width_at_300_K_eV": 0.33}}, "structure": {"cell": {"a": 7.604, "b": 9.711, "c": 4.994, "beta": 101.29}, "sites": [["Sr", "4g", 0, 0.3012, 0], ["V", "4i", 0.2186, 0, 0.4168], ["O", "2c", 0, 0, 0.5], ["O", "4i", 0.3717, 0, 0.7096], ["O", "8j", 0.2408, 0.143, 0.2331]], "relaxed_in": "r²SCAN", "starting_structure": "a calculated one from the Alexandria database"}, "ground_state": {"method": "r²SCAN", "program": "our DFT code", "energy_above_hull_meV_per_atom": 26, "magnetic_order": "none"}, "notes_on_the_results": {"notes": ["Aligned by the mean electrostatic potential, HSE06's valence-band top lies 0.70 eV below r²SCAN's, and its conduction-band bottom 0.53 eV above r²SCAN's, whose gap is 3.66 eV with the supercell's settings. Unless it is said below, a deep level stays put while those edges move, so its depth changes by that edge's shift.", "At a charge of +1, it has 6 O at 2.40 to 2.44 Å, where Sr had 6 O at 2.50 to 2.54 Å. At a charge of 0, with one unpaired electron and 65% of the atoms' spin on four V, it has 6 O at 2.41 to 2.43 Å, where Sr had 6 O at 2.50 to 2.54 Å.", "At a charge of 0 the defect can capture a hole from the valence-band top, which frees 4.03 eV. The atoms then move, by 0.7 amu^½ Å in mass-weighted distance, and give 0.37 eV to phonons, so the emission peaks at 3.66 eV. Of that relaxation, 0.30 eV is the correction for the cell's size, mostly for the ions' polarisation beyond it. The motion and its forces are only those within the cell. They relax too little within the cell for the phonons' energy to be told from noise, but by a classical estimate the band is 0.33 eV wide at half its height at 300 K. As it came, that energy is 91 meV, for a Huang–Rhys factor of 4.1, which is only for information. The two states' parabolas cross 9.0 eV up, which is the classical barrier to capture without light. Any error in HSE06's gap passes into these energies. With so little relaxation the barrier can't be told from noise either. The hole is taken from its band's edge, though by this method it first traps itself in this crystal, by 0.58 eV, which would lower the zero-phonon line by as much. In our tests in GaN, this method's emission peaks were 0.15 to 0.9 eV too low.", "Where La has a partly filled d or f shell, its levels are less sure, since r²SCAN misplaces such a shell. At a charge of −1 the extra electrons spread widely from each of the search's usual starting structures that settled in PBEsol, whose conduction band lies too low. A DX centre isn't ruled out.", "O₂ is taken as no richer than at 1000 K and 1 bar, and all else is at 0 K. With the Fermi level less than 2.30 eV above the valence-band top its energy is below zero, so it would form until it had pushed the Fermi level back.", "At a charge of −1, where it isn't stable, the last carriers may be the band's own, which only so small a cell holds near the defect. Only the nearest neighbours are listed, so longer bonds may be left out. In such a compound of V, HSE06's gap may be too wide as well as too narrow, and the levels' depths err with it. The edges' error also passes into the formation energies of charged states, and of those with a shallow or localised carrier.", "The remaining notes are on the crystal's structure and ground state.", "The crystal lies 26 meV per atom above another structure of this formula, in space group P4_1."], "on_the_method": {"known_error": "Twenty donors' levels were 0.15 eV from measured ones on average, but the seven deeper than 0.1 eV were 0.4 off and the worst 1.4; formation energies were 0.5 eV off for Schottky and Frenkel pairs, nearly all in halides, and a like calculation of neutral oxygen vacancies was 0.8 eV off."}}, "run_times": {"this_property": ["Our DFT code, r²SCAN single point (11 atoms, 48 k-points): 9 s on 4 vCPUs (AMD EPYC).", "Our DFT code, HSE06 single point with band energies (11 atoms, 36 k-points, bands at 4 k-points): 41 s on 16 vCPUs (AMD EPYC).", "Our DFT code, r²SCAN single point with band energies (11 atoms, 135 k-points, bands at 4 k-points): 10 s on 4 vCPUs (AMD EPYC).", "Our DFT code, r²SCAN DFPT Γ-point phonons, permittivity and Born charges with their ground state (11 atoms, 48 k-points, further k-points of its own for the field's response): 23 s on 16 vCPUs (AMD EPYC).", "pydefect, finite-size charge corrections, 12 runs: 2 to 3 s each on 4 vCPUs, summing to 26 s.", "Its runs, timed or not, include those on the perfect crystal, and any on an element, but not those behind its hull of competing phases."]}}